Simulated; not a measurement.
{"title": "HCl breaking the Si–N back bond of (*NH)₃SiF, on α-cristobalite SiO₂(101) with 4.9 single silanols per nm²", "sort": "cleavage of a back bond", "process": "chemical etching, by neutral molecules or atoms in a vacuum, with no ions, light or solvent", "equation": "(*NH)₃SiF + HCl(g) → (*NH)₂SiClF + *NH₂", "notation": "A star marks an atom that is bound to the rest of the solid, a dot a dangling bond, and (g) one molecule or atom in the gas.", "surface": "α-cristobalite SiO₂(101) with 4.9 single silanols per nm². NH took the place of three of the O atoms that bind the reacting atom to the solid. On the reacting Si atom, F took the place of OH.", "molecules": ["HCl, hydrogen chloride"], "series": [{"series": "A molecule breaks one of a surface atom's bonds (the proton's relay: none; the surface: α-cristobalite SiO₂(101) with 4.9 single silanols per nm²; the site: 1; the bond: to *NH (a back bond); the atom's end groups: F; the atom's bonds to the solid: 3; the atom's replaced neighbours: 3 NH)", "what_changes": "the etchant", "here": "HCl"}, {"series": "A molecule breaks one of a surface atom's bonds (the etchant: HCl; the proton's relay: none; the surface: α-cristobalite SiO₂(101) with 4.9 single silanols per nm²; the site: 1; the atom's end groups: F; the atom's bonds to the solid: 3; the kind of bond: one to the solid)", "what_changes": "the atom's replaced neighbours, and where an atom has unlike bonds the one that breaks", "here": "3 NH, bond to *NH (a back bond)"}], "method": {"slab": "The slab was cut from the bulk crystal, with two sheets of tetrahedra. Its lowest layers are held at the bulk's places, and their cut bonds are capped with H. Its top was annealed with the learned potential PET-MAD-S 1.6, and r²SCAN+rVV10 then chose among several forms. For this record DFT relaxed all but the 40 held atoms of the slab's 114 (Si₃₂N₃H₁₈O₆₀F), in a periodic cell of 12.86 by 12.86 Å at 99° (1.63 nm²) that is 22.5 Å high.", "dft": "Plane-wave PAW DFT, with a cutoff of 570 eV (around which the plane waves fade out), the Γ point alone, Gaussian smearing of 0.01 eV and a dipole correction. Each gas is one molecule in a box, at the same cutoff. Structures were converged on r²SCAN+rVV10's own forces, to 0.03 eV/Å unless a doubt says otherwise, by our optimiser, in which a learned potential only chooses the next point. Each energy is then a single point with a search for lower electronic states, magnetic ones included. The values in HSE06-D3(BJ), rev-vdW-DF2, RPBE and ωB97M-V are such single points on r²SCAN+rVV10's structures, and not those methods' own minima or saddles. RPBE has no dispersion term, so can put a state that dispersion binds, as it does a large adsorbed molecule, far too high.", "search": "Paths were searched with the potential PET-MAD (PET-MAD-S 1.6, learned from r²SCAN without spin), with D3(BJ) added. From 3 choices of reacting atoms it relaxed 159 poses with the bonds half made, tried to climb from 10 of them to saddles, and drove the bonds from 16 other starts, and found 10 paths, repeats included. 5 of the lowest paths were then tried in DFT. The record gives one that runs downhill from the gas if there is one, and otherwise the lowest, preferring those without side reactions. Each saddle has a negative curvature in DFT, and was followed down on both sides. A lower path, or another reaction altogether, may exist. Any barrier between the gas and the path's start wasn't searched for in DFT. Beside those counts, a second search from 27 new starts, with another learned potential, offered DFT two further paths. The lowest product was also sought by a second search, from new starts. Adsorbed forms were then sought again, by 114 relaxations on PET-MAD, this time also keeping those in which a proton passes to a base. DFT relaxed none of the new forms.", "clusters": "A value “on a cluster” is the slab's in ωB97M-V, plus the named method's less ωB97M-V's on H9ClFN3Si2, which is cut from each structure around the reacting atoms, with H on its 5 cut bonds. A gas is its own cluster. Those runs are the DFT code's, all-electron and scalar-relativistic, with the functionals in x2c-TZVPPall with added diffuse functions, and with no counterpoise correction. CCSD(T) is on restricted Hartree–Fock orbitals, with a frozen core and frozen natural orbitals, in x2c-TZVPPall, and MP2 adds the step to x2c-QZVPPall with diffuse functions, without extrapolating. Whatever the cluster leaves out, such as most of a molecule's binding by dispersion, stays the hybrid's. As a test of the cut, the change from r²SCAN+rVV10 to ωB97M-V in the reaction energy differs by 0.01 eV between cluster and slab, or 5% of that value. The lowest product has a cluster of its own, around its reacting atoms and any other changed bonds, which is cut from the surface before the step too. No test of that cut is given.", "zero_point_terms": "They are harmonic, from the vibrations of 11 atoms at and around the reacting bonds, with all the others held.", "warnings": "The optimiser's points go through the program's interface for dynamics, which can warn of a trajectory's energy whenever the search jumps to an unrelated structure. A real change of electronic state at a given structure shows against its single point, and is then listed as a doubt."}, "known_errors": ["Where 17 saddles from the same search were set against experiments, mostly for small molecules on silicon and metals, r²SCAN+rVV10's energy from the gas was off by 0.38 eV on average (70% of their mean size), and too low in 16. Against seven measured activation energies of eliminations from silanes, halodisilanes and germanes in the gas, r²SCAN+rVV10 with zero-point terms was off by 0.18 eV on average (8%), and missed our mark on the changes between like reactions (0.28 eV off, or about 100% of their mean size). On those molecules ωB97M-V (7%) and CCSD(T) (5%) met our marks. The highest step of one atom's removal didn't predict the measured activation energies of eight whole etches of Si and SiO₂, and missed our mark. Three of those, all by halogens or their atoms, had a stage for which no path to a stable product was found, and the other five were off by 0.8 eV on average (about 80%).", "In a random 44 steps with a whole barrier, a harder search from another seed moved that by a mean 0.04 eV (3%), and lowered no highest saddle by over 0.05 eV, but in two it found only a barrier 0.3 or 0.5 eV (5 or 48%) higher. Of eight with a partial or stray path, it lowered one by 1.05 eV (75% of those barriers' mean). Of 11 with no barrier, it gave a saddle in one. ", "Energies are electronic ones, extrapolated to no smearing, with no zero-point, thermal or entropy terms and no spin–orbit coupling. They hold for this slab and coverage, and the slab's size wasn't varied for this case.", "A lower adsorbed form may still lie nearby. "], "doubts": ["Some of these results are doubtful; see the notes after them."], "reacting_bonds": {"mechanism_searched": "The reacting Si atom gains Cl, and the N atom from which it parts gains H.", "site_and_mechanism": "directly", "bonds_to_form": ["Si81–Cl115", "N78–H116"], "bonds_to_break": ["Cl115–H116", "Si81–N78"]}, "outcome": "Two saddles were found on the path.", "values": [{"quantity": "barrier, for a later part of the step", "definition": "The energy of saddle 1 less that of the adsorbed complex. It's the path's largest rise from a minimum to a later saddle. The path itself starts 0.11 eV above the latter, and no barrier between those two was calculated. Each method takes its own largest such value, among the sound states that it calculated, so in rev-vdW-DF2 it's from the adsorbed complex to saddle 2.", "eV": {"r²SCAN+rVV10": 0.69, "CCSD(T) on a cluster": 0.84, "HSE06-D3(BJ)": 0.73, "rev-vdW-DF2": 0.72, "RPBE": 0.92, "ωB97M-V": 0.73}, "agreement": "The slab's 4 methods with dispersion span 0.04 eV, or 6% of r²SCAN+rVV10's value.", "zero_point_term_to_add_eV": {"r²SCAN+rVV10": 0.14}}, {"quantity": "saddle's energy from the gas, for a later part of the step", "definition": "The energy of saddle 1 less that of the reactants apart. It's negative where the saddle lies below the gas's level. Each method takes its own largest such value, among the sound states that it calculated, so in rev-vdW-DF2 it's from the reactants apart to saddle 2.", "eV": {"r²SCAN+rVV10": 0.19, "CCSD(T) on a cluster": 0.4, "HSE06-D3(BJ)": 0.23, "rev-vdW-DF2": 0.26, "RPBE": 0.75, "ωB97M-V": 0.28}, "agreement": "The slab's 4 methods with dispersion agree on the sign, and span 0.09 eV, or 47% of r²SCAN+rVV10's value. RPBE, without dispersion, has the same sign as r²SCAN+rVV10.", "zero_point_term_to_add_eV": {"r²SCAN+rVV10": 0.2}}, {"quantity": "reverse barrier, for a part of the step", "definition": "The energy of saddle 1 less that of intermediate 1. It's the largest such rise on the way back from the path's end.", "eV": {"r²SCAN+rVV10": 0.23, "CCSD(T) on a cluster": 0.28, "HSE06-D3(BJ)": 0.26, "rev-vdW-DF2": 0.19, "RPBE": 0.24, "ωB97M-V": 0.25}, "agreement": "The slab's 4 methods with dispersion span 0.07 eV, or 30% of r²SCAN+rVV10's value.", "zero_point_term_to_add_eV": {"r²SCAN+rVV10": -0.01}}, {"quantity": "largest rise, for a part of the step", "definition": "Each method's own largest rise from one state to a later one, between the reactants and the products, among the states that it calculated. In r²SCAN+rVV10 it's from the adsorbed complex to saddle 1.", "eV": {"r²SCAN+rVV10": 0.69, "CCSD(T) on a cluster": 0.84, "HSE06-D3(BJ)": 0.73, "rev-vdW-DF2": 0.72, "RPBE": 0.92, "ωB97M-V": 0.73}, "agreement": "The slab's 4 methods with dispersion span 0.04 eV, or 6% of r²SCAN+rVV10's value.", "zero_point_term_to_add_eV": {"r²SCAN+rVV10": 0.14}}, {"quantity": "adsorption energy", "definition": "The energy of the adsorbed complex less that of the reactants apart. It's negative where the gas binds, before it reacts. Only places near the reacting sites were searched.", "eV": {"r²SCAN+rVV10": -0.49, "CCSD(T) on a cluster": -0.44, "HSE06-D3(BJ)": -0.5, "rev-vdW-DF2": -0.47, "RPBE": -0.17, "ωB97M-V": -0.44}, "agreement": "The slab's 4 methods with dispersion agree on the sign, and span 0.06 eV, or 12% of r²SCAN+rVV10's value. RPBE, without dispersion, has the same sign as r²SCAN+rVV10.", "zero_point_term_to_add_eV": {"r²SCAN+rVV10": 0.05}}, {"quantity": "reaction energy", "definition": "The energy of the path's end less that of the reactants apart. It's negative where the step releases energy. The product is the minimum in which this path ends, and may not be the lowest.", "eV": {"r²SCAN+rVV10": 0.14, "CCSD(T) on a cluster": 0.26, "HSE06-D3(BJ)": 0.16, "rev-vdW-DF2": 0.24, "RPBE": 0.59, "ωB97M-V": 0.18}, "agreement": "The slab's 4 methods with dispersion agree on the sign, and span 0.10 eV, or 71% of r²SCAN+rVV10's value. RPBE, without dispersion, has the same sign as r²SCAN+rVV10.", "zero_point_term_to_add_eV": {"r²SCAN+rVV10": 0.15}}, {"quantity": "reaction energy to the lowest product found", "definition": "The same equation's energy, to the lowest product of a separate search over sites and conformers, which a learned potential proposed and DFT relaxed. No path to that product was calculated. This case's series take this value. Its route or site: directly. In it N57 is bonded to H116, H113 and Si53; Si81 is bonded to F114, N85, N78 and Cl115; Cl115 is bonded to Si81; H116 is bonded to N57.", "eV": {"r²SCAN+rVV10": -0.19, "CCSD(T) on a cluster": -0.09, "HSE06-D3(BJ)": -0.16, "rev-vdW-DF2": -0.13, "RPBE": 0.3, "ωB97M-V": -0.16}, "agreement": "The slab's 4 methods with dispersion agree on the sign, and span 0.06 eV, or 32% of r²SCAN+rVV10's value. RPBE, without dispersion, has the opposite sign to r²SCAN+rVV10."}], "notes": ["No rate is given, since the barrier or the vibrations that were calculated don't support one."], "states": {"about": "All of these are r²SCAN+rVV10's, unless a key names another method. An atom's number is its place in the cell, and a bonded neighbour is any atom within about 1.3 times the sum of the covalent radii, which at a saddle can be a mere contact. Energies count from the surface before the step, with any arriving gas far away. An imaginary wavenumber is from DFT's curvature along a direction that the optimiser's model gave, so its size is a lower limit. Stiff vibrations are the harmonic ones above 1300 cm⁻¹, of the atoms around the reacting bonds alone. A slab's gap and edges are those of the whole thin slab at its k-points, surface states and underside included, so they aren't the material's own. Where a molecule has no bound empty level, its LUMO is a state of its box. The dipole is the whole cell's, and is positive where its positive end is on top.", "in_order": [{"state": "the surface before the step", "is": "a minimum", "lengths_Å": {"Si81–N78": 1.71}, "stiff_vibrations_per_cm": [3515, 3520, 3544], "bonded_neighbours_Å": {"N78": "H112 1.01, Si54 1.70, Si81 1.71", "Si81": "F114 1.60, N85 1.70, N57 1.70, N78 1.71"}, "bader_charges_e": {"N78": -2.02, "Si81": 3.28}, "gap_eV": {"r²SCAN+rVV10": 5.53, "HSE06-D3(BJ)": 6.44}, "band_edges_from_the_vacuum_eV": {"r²SCAN+rVV10": {"highest_filled": -7.02, "lowest_empty": -1.49}, "HSE06-D3(BJ)": {"highest_filled": -7.77, "lowest_empty": -1.33}}, "dipole_e_Å": 0.0, "angles_deg": {"Si81–N78–Si54": 129}}, {"state": "the arriving gas", "is": "a molecule of HCl", "lengths_Å": {"Cl115–H116": 1.28}, "stiff_vibrations_per_cm": [2973], "bonded_neighbours_Å": {"Cl115": "H116 1.28", "H116": "Cl115 1.28"}, "bader_charges_e": {"Cl115": -0.29, "H116": 0.29}, "homo_lumo_gap_eV": {"r²SCAN+rVV10": 7.77, "HSE06-D3(BJ)": 8.29}}, {"state": "the adsorbed complex", "is": "a minimum off the path, the lowest that was found with the gas whole, which may lie at another site", "energy_eV": -0.49, "lengths_Å": {"Cl115–H116": 1.31, "H116–O97": 1.77, "Cl115–H102": 2.31}, "stiff_vibrations_per_cm": [2512, 3517, 3525, 3543], "bonded_neighbours_Å": {"O97": "H101 0.97, Si73 1.64", "H102": "O98 0.97", "Cl115": "H116 1.31", "H116": "Cl115 1.31"}, "bader_charges_e": {"O97": -1.44, "H102": 0.63, "Cl115": -0.41, "H116": 0.4, "sum over the atoms from the gas": -0.01}, "gap_eV": {"r²SCAN+rVV10": 5.51, "HSE06-D3(BJ)": 6.43}, "dipole_e_Å": -0.14}, {"state": "the path's start", "is": "a minimum", "energy_eV": -0.39, "lengths_Å": {"Si81–Cl115": 3.7, "N78–H116": 1.11, "Cl115–H116": 1.85, "Si81–N78": 1.81}}, {"state": "saddle 1", "is": "a saddle", "energy_eV": 0.19, "lengths_Å": {"Si81–Cl115": 2.78, "N78–H116": 1.02, "Cl115–H116": 2.45, "Si81–N78": 1.88}, "angles_deg": {"H116–Cl115–Si81": 53, "N78–Si81–Cl115": 71, "Cl115–H116–N78": 99, "Si81–N78–H116": 105}, "imaginary_wavenumber_per_cm": 118, "stiff_vibrations_per_cm": [1528, 3330, 3425, 3532, 3533], "bonded_neighbours_Å": {"N78": "H116 1.02, H112 1.03, Si54 1.81, Si81 1.88", "Si81": "F114 1.59, N85 1.70, N57 1.71, N78 1.88", "Cl115": "none", "H116": "N78 1.02"}, "bader_charges_e": {"N78": -1.7, "Si81": 3.23, "Cl115": -0.73, "H116": 0.46, "sum over the atoms from the gas": -0.28}, "gap_eV": {"r²SCAN+rVV10": 5.55, "HSE06-D3(BJ)": 6.42}, "dipole_e_Å": -0.5}, {"state": "intermediate 1", "is": "a minimum", "energy_eV": -0.03, "lengths_Å": {"Si81–Cl115": 2.2, "N78–H116": 1.02, "Cl115–H116": 2.67, "Si81–N78": 2.02}, "stiff_vibrations_per_cm": [1586, 3373, 3472, 3513, 3557], "bonded_neighbours_Å": {"N78": "H116 1.02, H112 1.02, Si54 1.78, Si81 2.02", "Si81": "F114 1.64, N57 1.73, N85 1.73, N78 2.02, Cl115 2.20", "Cl115": "Si81 2.20", "H116": "N78 1.02"}, "bader_charges_e": {"N78": -1.65, "Si81": 3.22, "Cl115": -0.78, "H116": 0.43, "sum over the atoms from the gas": -0.35}, "gap_eV": {"r²SCAN+rVV10": 5.36, "HSE06-D3(BJ)": 6.27}, "dipole_e_Å": -0.24}, {"state": "saddle 2", "is": "a saddle", "energy_eV": 0.17, "lengths_Å": {"Si81–Cl115": 2.1, "N78–H116": 1.01, "Cl115–H116": 2.62, "Si81–N78": 2.71}, "angles_deg": {"H116–Cl115–Si81": 73, "N78–Si81–Cl115": 75, "Cl115–H116–N78": 100, "Si81–N78–H116": 87}, "imaginary_wavenumber_per_cm": 65, "stiff_vibrations_per_cm": [1576, 3493, 3532, 3565, 3624], "bonded_neighbours_Å": {"N78": "H116 1.01, H112 1.01, Si54 1.70", "Si81": "F114 1.60, N57 1.69, N85 1.70, Cl115 2.10", "Cl115": "Si81 2.10", "H116": "N78 1.01"}, "bader_charges_e": {"N78": -1.59, "Si81": 3.22, "Cl115": -0.79, "H116": 0.41, "sum over the atoms from the gas": -0.38}, "gap_eV": {"r²SCAN+rVV10": 5.3, "HSE06-D3(BJ)": 6.17}, "dipole_e_Å": 0.0}, {"state": "the path's end", "is": "a minimum", "energy_eV": 0.14, "lengths_Å": {"Si81–Cl115": 2.08, "N78–H116": 1.01, "Cl115–H116": 2.51, "Si81–N78": 2.88}, "stiff_vibrations_per_cm": [1572, 3532, 3541, 3583, 3623], "bonded_neighbours_Å": {"N78": "H112 1.01, H116 1.01, Si54 1.69", "Si81": "F114 1.59, N57 1.70, N85 1.70, Cl115 2.08", "Cl115": "Si81 2.08", "H116": "N78 1.01"}, "bader_charges_e": {"N78": -1.61, "Si81": 3.23, "Cl115": -0.79, "H116": 0.41, "sum over the atoms from the gas": -0.37}, "gap_eV": {"r²SCAN+rVV10": 5.4, "HSE06-D3(BJ)": 6.28}, "dipole_e_Å": 0.03}]}, "structures": {"about": "Positions in Å of the reacting groups and the atoms that hold them, with the vacuum along +z. The minima and saddles are r²SCAN+rVV10's. The slab is periodic in its plane, so two bonded atoms may be printed a cell apart.", "the path's start": "Si54 4.58 0.46 11.36; N57 7.19 -1.63 11.64; N78 5.88 0.65 12.59; Si81 7.30 -0.46 12.84; N85 8.67 0.50 12.93; H112 6.27 1.60 12.54; F114 7.11 -1.07 14.28; Cl115 4.68 0.45 15.29; H116 5.39 0.63 13.59", "saddle 1": "Si54 4.69 0.46 11.37; N57 7.23 -1.63 11.77; N78 6.27 0.83 12.15; Si81 7.36 -0.45 13.00; N85 8.75 0.52 13.01; H112 6.87 1.19 11.40; F114 7.58 -1.28 14.34; Cl115 5.28 0.26 14.70; H116 6.17 1.58 12.83", "saddle 2": "Si54 4.76 0.53 11.34; N57 7.45 -1.71 12.06; N78 6.19 0.96 12.15; Si81 7.83 -0.78 13.42; N85 8.81 0.58 13.14; H112 6.84 1.40 11.52; F114 8.68 -1.68 14.43; Cl115 6.24 -0.46 14.76; H116 6.15 1.48 13.01", "the path's end": "Si54 4.58 0.54 11.26; N57 7.51 -1.64 12.09; N78 5.86 0.84 12.33; Si81 7.92 -0.79 13.51; N85 8.63 0.72 13.16; H112 6.60 1.43 11.97; F114 8.93 -1.64 14.39; Cl115 6.42 -0.62 14.95; H116 5.67 1.10 13.29"}, "notes_on_the_results": {"doubts": ["At the path's start Cl115–H116 parted already. No saddle was located for that, and one may lie higher."]}, "run_times": ["relaxations with the learned potential PET-MAD and D3(BJ) (114 atoms): 102 s on 8 vCPUs (Intel Xeon).", "r²SCAN+rVV10 relaxation, with the learned potential PET-MAD choosing the steps, 11 runs (114 to 116 atoms): 35 to 93 s each on 16 vCPUs (AMD EPYC, Intel Xeon, Intel Xeon 6975P-C).", "r²SCAN+rVV10 single point, with a search for lower electronic states, 16 runs (114 to 116 atoms): 45 to 188 s each on 16 vCPUs (AMD EPYC, AMD EPYC 9755, Intel Xeon).", "search for the lowest product with the learned potential PET-MAD and D3(BJ) (116 atoms): 341 s on 16 vCPUs (AMD EPYC).", "search for the step's paths with the learned potential PET-MAD and D3(BJ) (116 atoms): 2,877 s on 16 vCPUs (Intel Xeon).", "starts for a second search with the learned potential PET-MAD and D3(BJ) (116 atoms): 220 s on 8 vCPUs (Intel Xeon).", "searches for saddles and their ends with a learned potential, and not DFT (116 atoms): 56 s on one shared H100.", "single points on a second search's paths with the learned potential PET-MAD and D3(BJ) (116 atoms): 344 s on 4 vCPUs (Intel Xeon).", "r²SCAN+rVV10 relaxation of a molecule in the DFT code, with the learned potential PET-MAD choosing the steps (2 atoms): 14 s on 8 vCPUs (AMD EPYC).", "r²SCAN+rVV10 single point of a molecule in the DFT code, with a search for lower electronic states (2 atoms): 14 s on 8 vCPUs (AMD EPYC).", "r²SCAN+rVV10 search for saddles and their ends in the DFT code, with the learned potential PET-MAD choosing the steps (116 atoms): 2,831 s on 16 vCPUs (Intel Xeon 6975P-C).", "first guesses at the step's saddles with the learned potential PET-MAD and D3(BJ) (116 atoms): 344 s on 16 vCPUs (Intel Xeon).", "relaxations with a learned potential, and not DFT (116 atoms): 43 s on one shared H100.", "checks of the proposed structures with the learned potential PET-MAD and D3(BJ) (116 atoms): 30 s on 8 vCPUs (AMD EPYC).", "rev-vdW-DF2 single point, with a search for lower electronic states, 3 runs (114 to 116 atoms): 40 to 87 s each on 16 vCPUs (AMD EPYC, Intel Xeon).", "RPBE single point, with a search for lower electronic states, 3 runs (114 to 116 atoms): 23 to 39 s each on 16 vCPUs (AMD EPYC, Intel Xeon).", "HSE06-D3(BJ) single point, with a search for lower electronic states, 3 runs (114 to 116 atoms): 191 to 663 s each on 16 vCPUs (AMD EPYC, Intel Xeon).", "ωB97M-V single point, with a search for lower electronic states, 3 runs (114 to 116 atoms): 723 to 1,105 s each on 16 vCPUs (AMD EPYC 9755, Intel Xeon).", "rev-vdW-DF2 single point of a molecule in the DFT code, with a search for lower electronic states (2 atoms): 11 s on 8 vCPUs (AMD EPYC).", "RPBE single point of a molecule in the DFT code, with a search for lower electronic states (2 atoms): 6 s on 8 vCPUs (AMD EPYC).", "HSE06-D3(BJ) single point of a molecule in the DFT code, with a search for lower electronic states (2 atoms): 11 s on 8 vCPUs (AMD EPYC).", "ωB97M-V single point of a molecule in the DFT code, with a search for lower electronic states (2 atoms): 27 s on 8 vCPUs (AMD EPYC).", "rev-vdW-DF2 single points on 4 structures in the DFT code, with a search for lower electronic states (116 atoms): 135 s on 16 vCPUs (AMD EPYC).", "RPBE single points on 4 structures in the DFT code, with a search for lower electronic states (116 atoms): 132 s on 16 vCPUs (AMD EPYC).", "HSE06-D3(BJ) single points on 4 structures in the DFT code, with a search for lower electronic states (116 atoms): 1,626 s on 16 vCPUs (Intel Xeon).", "ωB97M-V single points on 4 structures in the DFT code, with a search for lower electronic states (116 atoms): 2,119 s on 16 vCPUs (AMD EPYC).", "r²SCAN+rVV10 force constants by finite differences in the DFT code, 6 runs (114 to 116 atoms): 373 to 2,743 s each on 16 vCPUs (AMD EPYC, AMD EPYC 9755, Intel Xeon).", "r²SCAN+rVV10 force constants by finite differences in the DFT code (2 atoms): 23 s on 8 vCPUs (AMD EPYC).", "search for adsorbed complexes with the learned potential PET-MAD and D3(BJ) (116 atoms): 854 s on 16 vCPUs (AMD EPYC).", "single points of a molecule or a capped cluster in HSE06-D3(BJ), ωB97M-V, r²SCAN+rVV10, in a triple-zeta basis, in the DFT code, 9 runs (2 to 16 atoms): 3 to 18 s each on 8 vCPUs (AMD EPYC, AMD EPYC 9755, Intel Xeon).", "CCSD(T) of a molecule or a capped cluster in a triple-zeta basis, with MP2 in a quadruple-zeta one, in the DFT code, 8 runs (14 to 16 atoms): 21 to 133 s each on 16 vCPUs (AMD EPYC, AMD EPYC 9755, Intel Xeon, Intel Xeon 6975P-C).", "CCSD(T) of a molecule or a capped cluster in a triple-zeta basis, with MP2 in a quadruple-zeta one, in the DFT code (2 atoms): 3 s on 8 vCPUs (AMD EPYC)."]}